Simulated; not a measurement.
{"material": "AlN with Zn on 8.33% of the cation sites and Si on 8.33% of the cation sites, stress-free", "series": ["AlN with 4 X on cation sites and 4 Si on cation sites, in a cell of 48 formula units, stress-free: the element X changes", "AlN with 4 Zn on cation sites and 4 X on cation sites, in a cell of 48 formula units, stress-free: the element X changes", "AlN with n Zn on cation sites and n Si on cation sites, in a cell of 48 formula units, stress-free: the number n changes", "Wurtzites with 4 Zn on cation sites and 4 Si on cation sites, in a cell of 48 formula units, stress-free: the host changes"], "method": "Plane-wave PAW DFT in our DFT code, with static nuclei, in a neutral periodic cell of 48 formula units, Al40Zn4Si4N48. Structures were searched with the learned potential PET-MAD, which also proposed the steps, and relaxed on r²SCAN+rVV10's forces at the k-point (¼, ¼, ¼). Values in r²SCAN, PBEsol and LDA are each relaxed again in that functional, on its own lattice, and HSE06's are single points on the r²SCAN+rVV10 structures. Energies, gaps and charges are taken on four k-points that include Γ, after a search for lower electronic states, which also tries spin in the main method, and in the others if the gap is narrow. A gap is between the last filled and the first empty level there, a defect's included. The smooth cutoff is centred at 570 eV, or 510 eV in HSE06. The cell's size and c/a are free, and it keeps its hexagonal shape. The cations are in one fixed quasi-random arrangement. Coordinations are Hoppe's effective ones, with their weighted bond lengths. The dopants' and vacancies' sites aren't searched again in the reversed state, so it can differ in energy. Uniform reversal is a climbing elastic band on which the columns of atoms along c are held in step. The atoms are otherwise free. A barrier is its top over the starting state. That top wasn't tested for a second unstable direction, so a lower way may lie beside it. The polarisation is half the charge that a reversal moves along c, by Berry phases. Those phases, and the images' and the reversed state's energies, are at (¼, ¼, ¼). The steepest slope is the field along c at which the band's own path would run downhill throughout. Nothing is relaxed in a field, so it only estimates the intrinsic coercive field. Real films switch by nuclei and moving walls, at lower fields. The free path holds no atoms, and its barrier depends on the cell's size. It was searched with PET-MAD, on which its way between the saddles rests. The other methods have only the saddle that is highest in the main one.", "known_errors": ["The checks against measurements give mean differences, for r²SCAN+rVV10 unless another method is named. Our marks were set beforehand. A value's is in brackets, and changes between compositions or stresses have to be within 50% of their size, with 80% going the right way.", "The polarisation, against the remanent one of AlScN, AlBN, AlYN, AlGdN, GaScN and ZnMgO films: 7% off on 15 values (mark 10%); the changes are 37% off; 6 of 6 go the right way. This met our marks.", "The steepest slope of a uniform reversal's energy against its polarisation, in stress-free cells, against alloy films' coercive fields: 4.0 times as large on 9 values (mark 50%). This missed our marks. In clamped AlScN it's 6 times. Films switch by nuclei and moving walls.", "That slope's relative changes, against those of coercive fields: the changes are 39% off; 12 of 14 go the right way. This met our marks.", "Barriers have no measured values. Other dopants weren't checked, nor the effects of vacancies.", "VASP's r²SCAN+rVV10 differs by 1% on 6 barriers (of 228 meV per formula unit on average).", "In undoped crystals, on 24 barriers (of 409 meV per formula unit on average), the differences from the RPA are 3% for r²SCAN+rVV10, 4% for r²SCAN, 8% for PBEsol, 4% for LDA and 2% for HSE06.", "The free path is searched twice, the second time harder, and the lower sound one is kept. ", "Our DFT code warns that the Berry phases' mesh is coarse, but 2×2×4 k-points changed 7 polarisations by 0.2% at most.", "Another quasi-random arrangement of the dopants changed 12 uniform barriers by 4% on average, and 19 meV per formula unit at most."], "starting_state": {"r²SCAN+rVV10": {"a_A": 3.101, "c_A": 4.988, "c_over_a": 1.609, "mean_u": 0.3806, "least_and_most_buckling_of_a_column_A": [0.51, 0.67], "volume_per_cation_site_A3": 20.77, "by_element": {"Al": {"coordination": 3.9, "bond_A": 1.884, "bader_charge_e": 2.5}, "Zn": {"coordination": 4.0, "bond_A": 2.011, "bader_charge_e": 1.1}, "Si": {"coordination": 3.9, "bond_A": 1.779, "bader_charge_e": 3.14}, "N": {"coordination": 3.9, "bond_A": 1.878, "bader_charge_e": -2.44}}}, "gap_eV": {"r²SCAN+rVV10": 3.85, "HSE06": 4.69}}, "uniform_reversal": {"by the layered hexagonal structure": {"motion": "Each buckled layer flattens, and buckles the other way.", "barrier_meV_per_formula_unit": {"r²SCAN+rVV10": 258.6, "r²SCAN": 268.1, "PBEsol": 222.3, "LDA": 222.2, "HSE06": 254.9}, "polarisation_uC_per_cm2": {"r²SCAN+rVV10": 136.5, "r²SCAN": 136.2, "PBEsol": 135.5, "LDA": 137.7}, "steepest_slope_as_a_field_there_and_back_MV_per_cm": {"r²SCAN+rVV10": [34.4, 35.0], "r²SCAN": [35.5, 35.7], "PBEsol": [29.5, 30.2], "LDA": [30.0, 30.7]}, "reversed_state's_energy_meV_per_formula_unit": {"r²SCAN+rVV10": 0.7, "r²SCAN": 0.7, "PBEsol": 0.6, "LDA": 0.6}, "r²SCAN+rVV10": {"anions'_mean_travel_against_the_cations_A": 1.19, "effective_charge_of_an_anion_over_that_travel_e": -2.97, "images": {"charge_switched_uC_per_cm2": [0.0, 7.0, 16.0, 28.3, 43.9, 62.9, 86.0, 115.0, 138.6, 160.5, 188.7, 210.6, 229.5, 245.0, 257.2, 266.2, 273.0], "energy_meV_per_formula_unit": [0.0, 14.4, 52.9, 106.8, 165.0, 215.2, 248.2, 258.5, 257.7, 258.9, 248.5, 217.3, 167.3, 108.6, 54.1, 15.2, 0.7], "largest_force_left_eV_per_A": 0.07}}, "top": {"r²SCAN+rVV10": {"a_A": 3.272, "c_A": 4.221, "c_over_a": 1.29, "mean_u": 0.5196, "least_and_most_buckling_of_a_column_A": [-0.09, -0.06], "volume_per_cation_site_A3": 19.57, "by_element": {"Al": {"coordination": 4.4, "bond_A": 1.932, "bader_charge_e": 2.52}, "Zn": {"coordination": 4.3, "bond_A": 2.03, "bader_charge_e": 1.15}, "Si": {"coordination": 4.5, "bond_A": 1.838, "bader_charge_e": 3.16}, "N": {"coordination": 4.4, "bond_A": 1.927, "bader_charge_e": -2.46}}}, "gap_eV": {"r²SCAN+rVV10": 3.56, "HSE06": 4.33}}}}, "lowest_free_path_found": {"search": "PET-MAD relaxed 10 paths, towards 1 reversed state. The one that was kept, by its r²SCAN+rVV10 top, began as the route by the layered hexagonal structure, taken by single columns. It has 18 high summits in PET-MAD, of which r²SCAN+rVV10 refined 1.", "barrier_meV_per_formula_unit": {"r²SCAN+rVV10": 90.2, "r²SCAN": 86.5, "PBEsol": 86.8, "LDA": 90.5, "HSE06": 86.6}, "r²SCAN+rVV10": {"barrier_eV_per_cell": 4.33, "barrier_over_the_lowest_uniform_one": 0.35, "columns_at_the_top": {"under a fifth of the way": 9, "on their way": 1, "over four fifths of the way": 14}}, "top": {"r²SCAN+rVV10": {"a_A": 3.11, "c_A": 5.054, "c_over_a": 1.625, "mean_u": 0.5219, "least_and_most_buckling_of_a_column_A": [-0.69, 0.7], "volume_per_cation_site_A3": 21.17, "by_element": {"Al": {"coordination": 3.9, "bond_A": 1.88, "bader_charge_e": 2.5}, "Zn": {"coordination": 3.8, "bond_A": 2.008, "bader_charge_e": 1.09}, "Si": {"coordination": 3.8, "bond_A": 1.779, "bader_charge_e": 3.13}, "N": {"coordination": 3.8, "bond_A": 1.875, "bader_charge_e": -2.44}}}, "gap_eV": {"r²SCAN+rVV10": 3.55, "HSE06": 4.37}}}, "changes": {"from": "AlN, stress-free", "the barrier to uniform reversal by the layered hexagonal structure, in meV per formula unit": {"r²SCAN+rVV10": 32.4, "r²SCAN": 33.3, "PBEsol": 27.8, "LDA": 28.1, "HSE06": 31.3, "methods_agree_on_the_sign": "yes"}, "the barrier on the lowest free path found, in meV per formula unit": {"r²SCAN+rVV10": -4.8, "r²SCAN": -4.9, "PBEsol": -5.7, "LDA": -5.5, "HSE06": -5.4, "methods_agree_on_the_sign": "yes"}, "the polarisation that reverses by the layered hexagonal structure, in μC/cm²": {"r²SCAN+rVV10": 1.5, "r²SCAN": 1.5, "PBEsol": 1.7, "LDA": 1.7, "methods_agree_on_the_sign": "yes"}}, "r²SCAN+rVV10_structure_at_the_top_by_the_layered_hexagonal_structure": {"cell_A": [[9.815, 0.0, 0.0], [0.0, 11.333, 0.0], [0.0, 0.0, 8.443]], "fractional_positions": {"Al": "0.0017 0.9994 0.9677; 0.1676 0.2491 0.9660; 0.0001 0.1688 0.2159; 0.1669 0.4170 0.2117; 0.9983 0.9995 0.4630; 0.1672 0.2511 0.4634; 0.9999 0.1668 0.7143; 0.1647 0.4141 0.7169; 0.0010 0.5009 0.9621; 0.1668 0.7509 0.9617; 0.9996 0.6647 0.2177; 0.1685 0.9170 0.2203; 0.0004 0.5002 0.4678; 0.1662 0.7485 0.4706; 0.9988 0.6670 0.7130; 0.1664 0.9193 0.7101; 0.3332 0.9982 0.9707; 0.4981 0.2520 0.9621; 0.3342 0.1666 0.2186; 0.4970 0.4177 0.2174; 0.4988 0.2514 0.4686; 0.3325 0.1634 0.7117; 0.3351 0.5011 0.9468; 0.4999 0.7479 0.9598; 0.5013 0.9175 0.2183; 0.5014 0.7464 0.4728; 0.5003 0.9182 0.7123; 0.8335 0.2510 0.9634; 0.6638 0.1685 0.2126; 0.6675 0.0000 0.4676; 0.8321 0.2503 0.4674; 0.6664 0.1656 0.7180; 0.8354 0.4163 0.7139; 0.6652 0.4992 0.9570; 0.8346 0.7493 0.9648; 0.8298 0.9194 0.2105; 0.6660 0.5000 0.4745; 0.8336 0.7521 0.4666; 0.6706 0.6677 0.7126; 0.8335 0.9183 0.7194", "Zn": "0.3342 0.9998 0.4615; 0.5027 0.4129 0.7148; 0.3327 0.6724 0.7162; 0.6637 0.0002 0.9621", "Si": "0.3335 0.6613 0.2170; 0.3325 0.5009 0.4774; 0.8344 0.4181 0.2156; 0.6682 0.6631 0.2179", "N": "0.9982 0.0016 0.2249; 0.1657 0.2531 0.2245; 0.9989 0.1688 0.4718; 0.1724 0.4223 0.4724; 0.0001 0.0028 0.7254; 0.1644 0.2502 0.7248; 0.9989 0.1683 0.9780; 0.1683 0.4193 0.9737; 0.9921 0.4944 0.2263; 0.1755 0.7425 0.2279; 0.9986 0.6649 0.4693; 0.1576 0.9110 0.4707; 0.9993 0.4996 0.7230; 0.1577 0.7535 0.7243; 0.0005 0.6649 0.9810; 0.1642 0.9141 0.9805; 0.3335 0.0005 0.2126; 0.4993 0.2527 0.2277; 0.3317 0.1758 0.4741; 0.4922 0.4257 0.4586; 0.3328 0.9982 0.7377; 0.4995 0.2418 0.7237; 0.3326 0.1692 0.9770; 0.4985 0.4218 0.9885; 0.3283 0.5056 0.2372; 0.5027 0.7327 0.2288; 0.3336 0.6582 0.4554; 0.5066 0.9076 0.4689; 0.3259 0.4984 0.7087; 0.5104 0.7505 0.7238; 0.3334 0.6634 0.9963; 0.4936 0.9073 0.9826; 0.6676 0.0029 0.2369; 0.8332 0.2627 0.2257; 0.6676 0.1713 0.4734; 0.8336 0.4175 0.4669; 0.6675 0.0005 0.7099; 0.8347 0.2529 0.7245; 0.6673 0.1776 0.9769; 0.8339 0.4192 0.9844; 0.6787 0.5031 0.2284; 0.8237 0.7447 0.2257; 0.6691 0.6645 0.4639; 0.8357 0.9147 0.4748; 0.6773 0.5047 0.7229; 0.8336 0.7485 0.7248; 0.6675 0.6640 0.9885; 0.8416 0.9111 0.9752"}}, "run_times": ["one route's r²SCAN+rVV10 relaxations and elastic bands in our DFT code, with starts and steps from PET-MAD (96 atoms): 1,797 s on 8 vCPUs (AMD EPYC).", "a search for paths with PET-MAD, and its r²SCAN+rVV10 saddles in our DFT code, 2 runs (96 atoms): 3,187 to 5,623 s each on 16 vCPUs (AMD EPYC).", "r²SCAN+rVV10 single points in our DFT code, with a search for lower electronic states and Bader charges (96 atoms): 281 s on 16 vCPUs (AMD EPYC).", "the phases, bands and saddle relaxed again in r²SCAN, in our DFT code, with steps from PET-MAD (96 atoms): 454 s on 8 vCPUs (AMD EPYC).", "r²SCAN single points in our DFT code, with a search for lower electronic states (96 atoms): 53 s on 16 vCPUs (AMD EPYC).", "the phases, bands and saddle relaxed again in PBEsol, in our DFT code, with steps from PET-MAD (96 atoms): 421 s on 8 vCPUs (AMD EPYC).", "PBEsol single points in our DFT code, with a search for lower electronic states (96 atoms): 42 s on 16 vCPUs (AMD EPYC).", "the phases, bands and saddle relaxed again in LDA, in our DFT code, with steps from PET-MAD (96 atoms): 413 s on 8 vCPUs (AMD EPYC).", "LDA single points in our DFT code, with a search for lower electronic states (96 atoms): 40 s on 16 vCPUs (AMD EPYC).", "HSE06 single points in our DFT code, with a search for lower electronic states (96 atoms): 38 s on one H200.", "r²SCAN+rVV10 single points in our DFT code, with a search for lower electronic states and Berry phases (96 atoms): 138 s on 16 vCPUs (Intel Xeon).", "r²SCAN single points in our DFT code, with a search for lower electronic states and Berry phases (96 atoms): 129 s on 16 vCPUs (AMD EPYC).", "PBEsol single points in our DFT code, with a search for lower electronic states and Berry phases (96 atoms): 75 s on 16 vCPUs (AMD EPYC).", "LDA single points in our DFT code, with a search for lower electronic states and Berry phases (96 atoms): 61 s on 16 vCPUs (AMD EPYC)."]}